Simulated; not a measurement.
{"formula": "CoPt9Ga2", "space_group": "P4/mmm", "property": "plasma frequency and Fermi velocity", "method": {"name": "r²SCAN", "program": "The DFT code and BoltzTraP2 26.3.1", "known_error": "In our tests on 28 metals, its plasma frequencies missed the measured ones by 13% in the median and were mostly too high, most of all in the magnets Fe and FeSn, at 1.7 and 2.6 times the measured."}, "notes": ["BoltzTraP2 interpolated the bands from 1836 irreducible k-points. The sums over the Fermi surface are at 300 K, without spin–orbit coupling. The plasma frequency is Drude's, unscreened. All electrons are taken to have one mean free path λ, which isn't calculated. Correlations that make electrons heavier are left out.", "These are the figures of the magnetic order that is given, and can change much with that order.", "The remaining notes are on the crystal's structure and ground state.", "r²SCAN puts the magnetic metals Cr, Fe and Co too low in energy beside many of their compounds, so one that has been made can seem unstable, most of all where that element is among its competing phases.", "r²SCAN can give a metal moments that are too large, or that the real one lacks, and can choose the wrong order."], "structure": {"cell": {"a": 3.894, "c": 11.711}, "sites": [["Co", "1a", 0, 0, 0], ["Pt", "1c", 0.5, 0.5, 0], ["Pt", "2e", 0, 0.5, 0.5], ["Pt", "2h", 0.5, 0.5, 0.3324], ["Pt", "4i", 0, 0.5, 0.1639], ["Ga", "2g", 0, 0, 0.3329]], "relaxed_in": "r²SCAN", "starting_structure": "a calculated one from the Alexandria database"}, "values": {"plasma_frequency_eV": 4.65, "rms_fermi_velocity_1e5_m_per_s": 4.08, "resistivity_times_mean_free_path_1e-16_ohm_m2": 10.1, "lowest_plasma_frequency_eV": 3.96, "highest_plasma_frequency_eV": 4.95, "resistivity_times_mean_free_path_along_best_axis_1e-16_ohm_m2": 8.99, "resistivity_times_mean_free_path_along_worst_axis_1e-16_ohm_m2": 13.2, "spin_polarisation_of_current_percent": 7}, "ground_state": {"method": "r²SCAN", "program": "dft", "energy_above_hull_meV_per_atom": 23, "magnetic_order": "ferromagnetic"}, "notes_on_the_results": {"notes": ["The plasma frequency is 4.95 eV in the ab plane and 3.96 along c, with a root mean square of 4.65.", "The resistivity times λ is 8.99 × 10⁻¹⁶ Ω m² in the ab plane and 13.2 along c, with a harmonic mean of 10.1.", "The mean plasma frequency is 3.40 eV for the majority spin and 3.17 eV for the minority spin, which add in squares. In these sums the two spins have 0.40 and 0.34 states per eV and atom, with root-mean-square velocities of 4.06 and 4.10 × 10⁵ m/s. With one relaxation time, the current's spin polarisation is 7%, in favour of the majority spin."]}, "run_times": {"this_property": ["r²SCAN single point with band energies, 14 runs (12 atoms, 800 k-points, spin-polarised): from 29 s to 91 s (both of those: bands at 320 k-points) on 16 vCPUs, summing to 14 min.", "BoltzTraP2, band interpolation and Boltzmann transport, 5 runs (12 atoms): from 6 s (18 bands, 56 irreducible k-points) to 35 s (20 bands, 1,836 irreducible k-points) on 4 vCPUs, summing to 81 s.", "Together these used 3.7 vCPU-hours."]}}